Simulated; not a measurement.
{"formula": "Ca3Bi2O7", "space_group": "Cmc2_1", "property": "electric field gradients and quadrupole couplings", "method": {"name": "r²SCAN", "program": "dft", "known_error": "In our tests on 74 crystals, 83 quadrupole couplings of various elements lay typically 10% from the measured ones, and within 25% four times in five, though small ones can be far off."}, "notes": ["The gradients are for atoms at rest. Vzz is the tensor's principal value of largest size. A coupling is the size of eQVzz/h, for the isotope's tabulated quadrupole moment Q (Stone, IAEA, INDC(NDS)-0833, 2021, and for Bi arXiv:2503.19488). A site's number counts its element's sites in the structure's order. The gradients are calculated with harder PAW data than usual, which can change the gradients at elements other than Bi by about a tenth.", "Spin–orbit coupling is left out, which can move the gradients at and beside Bi. In our tests it moved some heavy elements' by next to nothing, and Bi's in Bi₂Se₃ by over half."], "caution": "The crystal's structure or ground state is in some doubt; see the notes after the results.", "structure": {"cell": {"a": 20.144, "b": 5.811, "c": 6.051}, "sites": [["Ca", "4a", 0, 0.2299, 0], ["Ca", "8b", 0.1958, 0.2394, 0.1231], ["Bi", "8b", 0.1039, 0.2548, 0.5566], ["O", "4a", 0, 0.3892, 0.6286], ["O", "8b", 0.0772, 0.0591, 0.2464], ["O", "8b", 0.135, 0.444, 0.8538], ["O", "8b", 0.2047, 0.1306, 0.4993]], "relaxed_in": "r²SCAN", "starting_structure": "a calculated one from the Materials Project"}, "values": {"sites": {"Ca1": {"Vzz_1e21_V_per_m2": -3.46, "asymmetry": 0.62, "isotope": "43Ca", "quadrupole_coupling_size_MHz": 3.42, "highest_NQR_line_MHz": 0.702}, "Ca2": {"Vzz_1e21_V_per_m2": -1.9, "asymmetry": 0.65, "isotope": "43Ca", "quadrupole_coupling_size_MHz": 1.87, "highest_NQR_line_MHz": 0.383}, "Bi": {"Vzz_1e21_V_per_m2": -11.9, "asymmetry": 0.32, "Vzz_axis": "towards a neighbouring O", "isotope": "209Bi", "quadrupole_coupling_size_MHz": 122, "highest_NQR_line_MHz": 20.1}, "O1": {"Vzz_1e21_V_per_m2": 9.94, "asymmetry": 0.17, "isotope": "17O", "quadrupole_coupling_size_MHz": 6.15, "highest_NQR_line_MHz": 1.84}, "O2": {"Vzz_1e21_V_per_m2": 11.1, "asymmetry": 0.07, "isotope": "17O", "quadrupole_coupling_size_MHz": 6.84, "highest_NQR_line_MHz": 2.05}, "O3": {"Vzz_1e21_V_per_m2": 9.97, "asymmetry": 0.05, "isotope": "17O", "quadrupole_coupling_size_MHz": 6.17, "highest_NQR_line_MHz": 1.85}, "O4": {"Vzz_1e21_V_per_m2": 7.23, "asymmetry": 0.09, "isotope": "17O", "quadrupole_coupling_size_MHz": 4.47, "highest_NQR_line_MHz": 1.34}}}, "ground_state": {"method": "r²SCAN", "program": "dft", "energy_above_hull_meV_per_atom": 64, "magnetic_order": "none"}, "notes_on_the_results": {"notes": ["By Löwdin's projections, Bi's p orbital along the axis of Vzz holds 0.58 electrons, and the two across it 0.56 each on average. These counts move charge from anions to cations, so they compare only between sites with like neighbours, and to about 0.03 electron. In our tests an imbalance of under 0.2 electron followed the gradient poorly.", "At Ca1, Ca2, O1, O2, O3 and O4, a coarser mesh of k-points may change the gradient by up to a quarter, or by 0.04 × 10²¹ V/m² where it is small.", "The remaining notes are on the crystal's structure and ground state.", "By the formula's charges, its Bi has a partly filled s shell, so in the real crystal those ions may split into two valences and open a gap. In our tests BaBiO₃, SrBiO₃ and BiO₂ were metals with one Bi site, but had gaps in lower forms with two."]}, "run_times": {"this_property": ["r²SCAN single point with electric field gradients, 2 runs (24 atoms, 800 eV cutoff): 65 s (280 k-points) and 1.9 min (576 k-points) on 16 vCPUs (AMD EPYC).", "r²SCAN single point (24 atoms, 280 k-points): 36 s on 16 vCPUs (AMD EPYC).", "Together these used 58 vCPU-minutes."]}}